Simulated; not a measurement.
{"formula": "Pd2Pt7GaSb2", "space_group": "Cmmm", "property": "electric field gradients and quadrupole couplings", "method": {"name": "r²SCAN", "program": "our DFT code", "known_error": "These runs use's own PAW data, which differ from the ground state's."}, "notes": ["The gradients are for atoms at rest. Vzz is the tensor's principal value of largest size. A coupling is the size of eQVzz/h, for the isotope's tabulated quadrupole moment Q (Stone, IAEA, INDC(NDS)-0833, 2021). A site's number counts its element's sites in the structure's order.", "Spin–orbit coupling is left out, which can move the gradients at and beside Pt and Sb. In our tests it moved some heavy elements' by next to nothing, and Bi's in Bi₂Se₃ by over half."], "caution": "Some of these results are doubtful; see the notes after them.", "values": {"sites": {"Pd": {"Vzz_1e21_V_per_m2": -8.1, "asymmetry": 0.53, "isotope": "105Pd", "quadrupole_coupling_size_MHz": 129, "highest_NQR_line_MHz": 37.0}, "Pt1": {"Vzz_1e21_V_per_m2": -12.2, "asymmetry": 0.16, "Vzz_axis": "along c"}, "Pt2": {"Vzz_1e21_V_per_m2": 4.67, "asymmetry": 0.5, "Vzz_axis": "along a (towards a neighbouring Pt)"}, "Pt3": {"Vzz_1e21_V_per_m2": -14.5, "asymmetry": 0.13, "Vzz_axis": "at 45° to its shortest bond (to Pt)"}, "Ga": {"Vzz_1e21_V_per_m2": 1.32, "asymmetry": 0.17, "isotope": "69Ga", "quadrupole_coupling_size_MHz": 5.46, "highest_NQR_line_MHz": 2.75}, "Sb": {"Vzz_1e21_V_per_m2": 6.06, "asymmetry": 0.27, "isotope": "121Sb", "quadrupole_coupling_size_MHz": 79.6, "highest_NQR_line_MHz": 23.6}}}, "structure": {"cell": {"a": 5.496, "b": 5.612, "c": 12.812}, "sites": [["Pd", "4k", 0, 0, 0.3059], ["Pt", "2a", 0, 0, 0], ["Pt", "4j", 0, 0.2367, 0.5], ["Pt", "8m", 0.25, 0.25, 0.1493], ["Ga", "2b", 0.5, 0, 0], ["Sb", "4l", 0, 0.5, 0.3267]], "relaxed_in": "r²SCAN", "starting_structure": "a calculated one from the Alexandria database"}, "ground_state": {"method": "r²SCAN", "program": "our DFT code", "energy_above_hull_meV_per_atom": 79, "magnetic_order": "none"}, "notes_on_the_results": {"notes": ["At Pt2, a coarser mesh of k-points changes the gradient by 20%.", "By Löwdin's projections in our DFT code, Pt1's d orbitals hold 8.94 electrons, and dxy + dx²−y² − (dxz + dyz)/2 − dz² is +0.06, with z along the axis of Vzz; Pt2's d orbitals hold 9.04 electrons, and dxy + dx²−y² − (dxz + dyz)/2 − dz² is −0.09, with z along the axis of Vzz; Pt3's d orbitals hold 9.00 electrons, and dxy + dx²−y² − (dxz + dyz)/2 − dz² is +0.06, with z along the axis of Vzz. These counts move charge from anions to cations, so they compare only between sites with like neighbours, and to about 0.03 electron. A positive imbalance makes Vzz more positive, but uneven p orbitals, which aren't counted, often outweigh it.", "The gradient at Pd, Pt1, Pt2 and Pt3 is what is left of large parts that cancel. In our repeats of gradients over 0.3 × 10²¹ V/m² that passed our other checks, our DFT code's and VASP's sizes differed by over a quarter at 3 of 36 sites of Pd.", "At Pd, Ga and Sb, a coarser mesh of k-points may change the gradient by up to a quarter, or by 0.04 × 10²¹ V/m² where it is small.", "We haven't compared a gradient at Pt1, Pt2 and Pt3 with measurement, so the known error doesn't cover it."]}, "run_times": {"this_property": ["Our DFT code, r²SCAN single point with electric field gradients (12 atoms, 972 k-points): 71 s on 4 vCPUs (Intel Xeon).", "Our DFT code, r²SCAN single point with electric field gradients on a coarser k-mesh as a check (12 atoms, 486 k-points): 52 s on 4 vCPUs (Intel Xeon).", "Our DFT code, r²SCAN single point (12 atoms, 486 k-points): 30 s on 16 vCPUs (Intel Xeon).", "Together these used 16 vCPU-minutes."]}}